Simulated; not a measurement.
{"formula": "Rb3BiPu2Se6", "space_group": "C2/m", "property": "Bader charges", "method": {"name": "r²SCAN+rVV10, with Bader's analysis of the density", "program": "our DFT code", "known_error": "In our tests on over 100 crystals, our DFT code's and VASP's mean charges of an element differed by 0.01 e in the median, and by about 0.3 e at most, in perchlorates, where our DFT code's match a calculation with all the electrons."}, "notes": ["A Bader charge is not an oxidation state: in a salt it's usually smaller, and in an alloy it also counts how the atoms share the space.", "Our own script averages the atoms' charges, and gives any maximum of the density on a bond between two like atoms of a non-metal or metalloid to those atoms.", "The values leave out spin–orbit coupling.", "The remaining notes are on the crystal's structure and ground state.", "A partly filled 5f shell has several states in r²SCAN, and a calculation can end in one that is up to 0.1 eV per atom above the lowest, with another gap and another ranking of the magnetic orders.", "r²SCAN puts the filled 5f levels of plutonium too high and the empty ones too low, so the real gap may be much wider than r²SCAN's. The ground state leaves out spin–orbit coupling, which may narrow or close its gap.", "r²SCAN+rVV10 can choose the wrong magnetic order, or give one to a crystal that really has none."], "caution": "The crystal's structure or ground state is in some doubt; see the notes after the results.", "values": {"mean_charges_e": {"Rb": 0.79, "Bi": 1.2, "Pu": 1.75, "Se": -1.17}, "mean_basin_volumes_Å3": {"Rb": 28.6, "Bi": 24.2, "Pu": 22.1, "Se": 37.8}}, "structure": {"cell": {"a": 7.481, "b": 12.956, "c": 8.243, "beta": 107.53}, "sites": [["Rb", "2a", 0, 0, 0], ["Rb", "4g", 0, 0.3349, 0], ["Bi", "2d", 0, 0.5, 0.5], ["Pu", "4h", 0, 0.1668, 0.5], ["Se", "4i", 0.2312, 0, 0.701], ["Se", "8j", 0.2351, 0.3325, 0.7015]], "relaxed_in": "r²SCAN+rVV10", "starting_structure": "a calculated one from the Alexandria database"}, "ground_state": {"method": "r²SCAN+rVV10", "program": "our DFT code", "energy_above_hull_meV_per_atom": 0, "magnetic_order": "antiferromagnetic"}, "notes_on_the_results": {"notes": ["The remaining notes are on the crystal's structure and ground state.", "The ground state's moments on plutonium are the spins alone, without the orbital moments that spin–orbit coupling brings. The real moments on plutonium, and their order, may be quite different, or they may vanish.", "In its magnetic order, a distortion shifts atoms by up to 0.02 Å, which is averaged out in the structure that is given."]}, "run_times": {"this_property": ["Our DFT code, r²SCAN+rVV10 single point with Bader charges (48 atoms, 36 k-points, spin-polarised): 25 min on 16 vCPUs (Intel Xeon)."]}}